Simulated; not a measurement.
{"formula": "Er2S3", "space_group": "P2_1/m", "property": "the gap's shift by zero-point motion and by warming, and its slope", "method": {"name": "the gap with temperature, starting from the crystal as relaxed in r²SCAN", "program": "VASP 6.6.1; our DFT code; the learned potential PET-OMat", "settings": {"functional": "r2SCAN"}, "run_in": "r²SCAN", "in_general": "Second-order perturbation theory (Allen, Heine and Cardona, non-adiabatic) shifts the ground state's band edges by PBEsol's or r²SCAN's harmonic phonons, corrected for long polar waves. Thermal expansion comes from a learned potential, which relaxes the crystal itself, and its effect from the ground state's method. Anharmonicity, spin–orbit coupling and excitons are omitted. PBE's zero-point shifts mostly lie within 25% of measured ones (Miglio and others, 2020), and slopes are usually too gentle. A run that names no functional takes r²SCAN where the tool allows that for the crystal, and otherwise PBEsol. In our tests on 15 crystals, r²SCAN's zero-point shifts were 40% over measured ones at the median. PBEsol's shifts are ABINIT's or Quantum ESPRESSO 7.5's, with our own pseudopotentials. r²SCAN's are VASP's, from displaced supercells. Our scripts join the sums and work out α, the expansion, supercells' force constants and, outside ABINIT, the longest waves.", "caveats": ["Its expansion is a learned potential's. Such potentials' expansions are typically 10 to 20% off measurement, and they often err on which axis expands more.", "Our PAW files hold the 4f electrons of Er in the core, as those of a trivalent ion, so its 4f moments and levels are left out unless a method treats that shell by name."]}, "caution": "Some of these results are doubtful; see the notes after them.", "structure": {"cell": {"a": 10.077, "b": 3.975, "c": 17.489, "beta": 98.64}, "sites": [["Er", "2e", 0.0131, 0.25, 0.1006], ["Er", "2e", 0.3112, 0.25, 0.4797], ["Er", "2e", 0.3124, 0.25, 0.7793], ["Er", "2e", 0.3758, 0.25, 0.0701], ["Er", "2e", 0.6699, 0.25, 0.7183], ["Er", "2e", 0.9515, 0.25, 0.3852], ["S", "2e", 0.1328, 0.25, 0.969], ["S", "2e", 0.1815, 0.25, 0.3187], ["S", "2e", 0.2309, 0.25, 0.6273], ["S", "2e", 0.4477, 0.25, 0.9247], ["S", "2e", 0.4928, 0.25, 0.2322], ["S", "2e", 0.5485, 0.25, 0.5759], ["S", "2e", 0.7898, 0.25, 0.8681], ["S", "2e", 0.8624, 0.25, 0.2174], ["S", "2e", 0.8844, 0.25, 0.5323]], "relaxed_in": "r²SCAN", "starting_structure": "a measured one from the Crystallography Open Database"}, "values": {"zero-point_shift_of_the_gap_with_r²SCAN's_phonons_in_meV": null, "shift_of_the_gap_at_300_K_from_the_static_crystal's_with_r²SCAN's_phonons_in_meV": null, "change_of_the_gap_with_temperature_near_300_K_with_r²SCAN's_phonons_in_meV/K": null, "change_of_the_gap_with_temperature_near_300_K_at_a_fixed_lattice_with_r²SCAN's_phonons_in_meV/K": -0.422, "zero-point_shift_of_the_gap_at_a_fixed_lattice_with_r²SCAN's_phonons_in_meV": -138, "shift_of_the_gap_at_300_K_at_a_fixed_lattice_with_r²SCAN's_phonons_in_meV": -215, "band_gap_at_300_K_with_r²SCAN's_phonons_in_eV": null, "Fröhlich_coupling_α_of_the_more_strongly_coupled_carrier_with_r²SCAN's_phonons": 1.9}, "notes_on_the_results": {"notes": ["The gap with temperature, by the non-adiabatic theory of Allen, Heine and Cardona in VASP, with r²SCAN's electrons and harmonic phonons in the ground state's own cell. Between the ground state's band edges this calculation has a gap of 1.84 eV.", "At a fixed lattice, zero-point motion moves the valence edge (at Γ) by +80 meV and the conduction edge (at Γ) by −58, and so the gap by −138. At 300 K these are +129, −86 and −215 meV.", "For comparison, the long-range field of polar phonons alone would bind a hole by 68 meV (α = 1.9, with ⟨√m⟩² = 0.91 electron masses), and an electron by 56 meV (α = 1.6, with ⟨√m⟩² = 0.62 electron masses). That is Fröhlich's αħω, with ε∞ = 6.0, ε₀ = 15.5 and a mean polar phonon of 36 meV. The Born charges and ε∞ are by perturbation theory in our DFT code, with r²SCAN.", "The phonons' mean energy is 23 meV. The atoms' root mean square displacements along one axis at 0 and 300 K are, in pm: S 5.0 and 9.0; Er 3.5 and 8.9.", "The thermal expansion is by the quasi-harmonic approximation to first order, in the learned potential PET-OMat, on a structure that the potential relaxed and DFT didn't. Put on the ground state's own cell, it changes the volume by +0.45% at 0 K and +1.12% at 300 K, by which temperature it has changed a by +0.36%, b by +0.45% and c by +0.31%. In r²SCAN that moves the gap by +14 and +35 meV, with a slope of +0.099 meV/K near 300 K. Such potentials' expansions are typically 10 to 20% off measurement, and they often err on which axis expands more. No other learned potential that this tool uses knows all its elements, to check that by.", "At a fixed lattice, the gap changes by −0.422 meV/K near 300 K. With the expansion's +14 and +35 meV, its shifts at 0 and 300 K would be −124 and −179 meV, with a slope of −0.323 meV/K, but those totals count as no value.", "The phonons were calculated in one supercell, of 90 atoms and with one wave vector for its electrons, and interpolated to a mesh of 8×18×6, with a correction for longer polar waves. Halving that mesh moves the shifts at 0 and 300 K by 19 and 13 meV, and the slope by 0.04 meV/K. The sum's broadening, of 20 meV, makes the polar phonons' part of the slope a tenth or two too steep."]}, "run_times": {"this_calculation": ["Our DFT code, r²SCAN single point, 5 runs (30 atoms): from 9 s (24 k-points) to 11 s (60 k-points) on 16 vCPUs (AMD EPYC), summing to 52 s.", "Our DFT code, r²SCAN DFPT permittivity and Born charges with their ground state (30 atoms, 24 k-points, 288-point k-mesh for the field's response in a reduced basis): 6.6 min on 16 vCPUs (AMD EPYC).", "The learned potential PET-OMat, relaxation, and quasi-harmonic phonons in supercells (30-atom unit cell): 4.8 min on 16 vCPUs (AMD EPYC).", "Our DFT code, r²SCAN single point with band energies, 4 runs (30 atoms, 16 k-points, bands at 42 k-points): 12 to 14 s each on 16 vCPUs (AMD EPYC), summing to 54 s."]}}